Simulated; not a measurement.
{"formula": "NiPt2", "space_group": "Pnma", "property": "magnetic ground state among collinear orders", "method": {"name": "r²SCAN", "program": "dft", "known_error": "On metals of V to Ni other than oxides and halides in our tests, it told rightly whether a magnet has a net moment or is an antiferromagnet in 82 of 96, made strong magnets' net moments 14% too large on average, and gave moments to 13 of 22 that have no magnetic order. Its competing phases and elements may have used any of our builds. Put on one zero, their energies agreed within 0.13 meV per atom in nine of ten, but about one magnetic run in fifty ended in another state."}, "notes": ["The moments are spins alone, and a site's is that within a sphere whose radius is about 0.4 of its atom's shortest bond.", "A label such as Pt1 counts that element's sites, in the structure's order.", "The values with spin–orbit coupling rest on a further run, with no atom moved and the spins started along c. All the others leave it out.", "Moments that are too large can reverse the polarisation's sign, as they do in iron.", "In our tests r²SCAN made most magnetic metals' net moments too large, a few by over half. A weak moment can be several times too large, and even a large one may not be real."], "caution": "Some of these results are doubtful; see the notes after them.", "values": {"magnetic_order": "ferromagnetic", "kind_of_order_is_decided_in_this_method": true, "net_moment_μB_per_formula_unit": 1.63, "magnetisation_T": 0.45, "site_moments_μB": {"Ni": 1.1, "Pt1": 0.31, "Pt2": 0.29}, "spin_polarisation_at_fermi_level_percent": -37, "with_spin_orbit": {"sizes_of_spin_moments_μB": {"Ni": 1.05, "Pt": 0.28}, "net_spin_moment_μB_per_formula_unit": 1.53}, "without_it_on_the_same_k_points": {"sizes_of_spin_moments_μB": {"Ni": 1.09, "Pt": 0.29}, "net_spin_moment_μB_per_formula_unit": 1.59}, "list_of_orders": [{"order": "parallel spins", "energy_meV_per_magnetic_atom": 0}, {"order": "spins opposed in none of the Ni–Ni pairs at 2.77 Å and half at 3.77 Å", "energy_meV_per_magnetic_atom": 28}, {"order": "spins opposed in half of the Ni–Ni pairs at 2.77 Å and all at 3.77 Å", "energy_meV_per_magnetic_atom": 37}, {"order": "spins opposed in all of the Ni–Ni pairs at 2.77 Å and half at 3.77 Å", "energy_meV_per_magnetic_atom": 38}]}, "structure": {"cell": {"a": 5.41, "b": 3.86, "c": 8.048}, "sites": [["Ni", "4c", 0.1316, 0.25, 0.0867], ["Pt", "4c", 0.1084, 0.25, 0.7624], ["Pt", "4c", 0.1338, 0.25, 0.4187]], "relaxed_in": "r²SCAN", "starting_structure": "a calculated one from the Alexandria database"}, "ground_state": {"method": "r²SCAN", "program": "dft", "energy_above_hull_meV_per_atom": 23}, "notes_on_the_results": {"notes": ["By their coarse meshes of k-points, the list's energies can be several meV off.", "The polarisation is averaged over about 0.1 eV, and is negative since it favours the minority spin.", "The crystal lies 23 meV per atom above another structure of this formula, one from Alexandria in space group I4/mmm.", "This is the lowest state found from 14 collinear starts. The list's distances and energies, per Ni, are from rougher runs with fewer k-points, on the structure relaxed from parallel spins. With the two compared states relaxed and with the full k-points, the best other state lies 31 meV per Ni higher. The list leaves out further states, from +46 up."]}}